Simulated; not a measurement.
{"formula": "CsPu(SO4)2", "space_group": "P-1", "property": "effective masses", "method": {"name": "r²SCAN without spin–orbit coupling or phonons, as the bare bands' conductivity masses, averaged over each edge's carriers at 300 K", "program": "The DFT code and BoltzTraP2 26.3.1"}, "notes": ["A carrier's mass is the harmonic mean over directions.", "The distance to the next band is the least at one k-point, among the states within 0.1 eV of the edge.", "A density-of-states mass is that of one band with both spins which would hold as many carriers.", "The moments are held in their order, which a real crystal may have lost at 300 K. Another order, even of nearly the same energy, can halve or double a heavy mass.", "Values are capped at 50 mₑ. A heavier mass is only rough, and the interpolation's noise can make it far too light.", "In reality an actinide's 5f bands are much changed by spin–orbit coupling and by correlation, which are left out, so the figures for any edge that is made of them are only a rough guide.", "Coordinates of k are in the reciprocal axes of the conventional cell.", "The remaining notes are on the crystal's structure and ground state.", "A partly filled 5f shell has several states in r²SCAN, and a calculation can end in one that is up to 0.1 eV per atom above the lowest, with another gap and another ranking of the magnetic orders. An order of the 5f electrons can distort a crystal far more here than it really does: in our tests it strained a cubic one by 3.5%.", "r²SCAN puts the filled 5f levels of plutonium too high and the empty ones too low, so the real gap may be much wider than r²SCAN's, as it was by 1.5 to 2 eV in our tests of three dioxides.", "With spin–orbit coupling a gap in r²SCAN is usually too narrow, so it needn't be nearer the real one than the gap without.", "r²SCAN can choose the wrong magnetic order, or give one to a crystal that really has none."], "caution": "Some of these results are doubtful; see the notes after them.", "values": {"electron_mass_mₑ": 30, "electron_masses_by_direction_mₑ": {"at 10° from the normal to the bc plane": 16, "at 3° from b": 28, "normal to the ab plane": "over 50"}, "electron_density_of_states_mass_mₑ": 12, "effective_density_of_conduction_states_at_300_K_per_cm3": 1.1e+21, "conduction_bottom_at": "zone-boundary point k = (0, 0.5, −0.5)", "distance_to_the_next_conduction_band_of_its_spin_eV": 0.04, "distance_to_the_conduction_bottom_of_the_other_spin_eV": 1.69, "hole_mass_mₑ": "over 50", "hole_masses_by_direction_mₑ": {"at 18° from the normal to the bc plane": "over 50", "at 16° from b": "over 50", "normal to the ab plane": "over 50"}, "hole_density_of_states_mass_mₑ": 27, "effective_density_of_valence_states_at_300_K_per_cm3": 3.5e+21, "valence_top_at": "Γ", "distance_to_the_next_valence_band_of_its_spin_eV": 0.15, "distance_to_the_valence_top_of_the_other_spin_eV": 2.62}, "structure": {"cell": {"a": 5.136, "b": 5.22, "c": 9.253, "alpha": 106.11, "beta": 90.17, "gamma": 118.14}, "sites": [["Cs", "1a", 0, 0, 0], ["Pu", "1f", 0.5, 0, 0.5], ["S", "2i", 0.2537, 0.4911, 0.7221], ["O", "2i", 0.0325, 0.8005, 0.3444], ["O", "2i", 0.2471, 0.7317, 0.6672], ["O", "2i", 0.2966, 0.5848, 0.8871], ["O", "2i", 0.4972, 0.5574, 0.3372]], "relaxed_in": "r²SCAN", "starting_structure": "a calculated one from the Alexandria database"}, "ground_state": {"method": "r²SCAN", "program": "dft", "energy_above_hull_meV_per_atom": 0, "magnetic_order": "ferromagnetic", "kind_of_order_is_decided_in_this_method": false}, "notes_on_the_results": {"notes": ["Electrons, whose edge lies at the zone-boundary point k = (0, 0.5, −0.5): 15.8 mₑ at 10° from the normal to the bc plane, 27.8 at 3° from b and 4100 normal to the ab plane, with a harmonic mean of 30.2. Their density-of-states mass, that of one band with both spins which would hold as many carriers as all their valleys do, is 12.1 mₑ. At the edge's own wavevector, the next band of its spin lies 0.12 eV higher. Among the states within 0.1 eV of the edge, that vertical distance falls to about 0.04 eV. The other spin's edge lies about 1.69 eV higher.", "The valence band comes within 0.02 eV of its top at the zone-boundary point k = (0, 0.5, −0.5) too.", "Holes, whose edge lies at Γ: 640 mₑ at 18° from the normal to the bc plane, 2100 at 16° from b and over 100000 normal to the ab plane, with a harmonic mean of 1500. Their band comes within 0.02 eV of that edge at the zone-boundary point k = (0, 0.5, −0.5), where the gap counts as direct. Their density-of-states mass, that of one band with both spins which would hold as many carriers as all their valleys do, is 27.1 mₑ. At the edge's own wavevector, the next band of its spin lies 0.21 eV lower. Among the states within 0.1 eV of the edge, that vertical distance falls to about 0.15 eV. The other spin's edge lies about 2.62 eV lower.", "HSE06 puts the conduction bottom at zone-boundary point k = (0, 0.5, 0), so the electrons' masses may differ from these.", "HSE06 puts the valence top at zone-boundary point k = (0, 0.5, 0), so the holes' masses may differ from these.", "The gap of these bands, 1.20 eV, is well under HSE06's, 3.79, so their edges may be other states than the real ones, or have other shapes.", "The remaining notes are on the crystal's structure and ground state.", "The crystal's relaxation began in space group R-3 with 12 atoms in the primitive cell, and didn't keep that symmetry.", "The ground state's moments on plutonium are the spins alone, without the orbital moments that spin–orbit coupling brings. The real moments on plutonium, and their order, may be quite different, or they may vanish.", "The magnetic order is undecided, since the lowest states are too close to rank with confidence."], "on_the_method": {"known_error": "We have no test on magnets or on bands as narrow as its electrons' and holes', whose masses depend strongly on the functional, and whose real carriers often hop as small polarons."}}, "run_times": {"this_property": ["r²SCAN single point with band energies, 4 runs (12 atoms, 196 k-points, spin-polarised): from 52 s (bands at 141 k-points) to 89 s (bands at 132 k-points) on 16 vCPUs, summing to 4.3 min.", "BoltzTraP2, band interpolation and Boltzmann transport (12 atoms, 5 bands, 233 irreducible k-points): 7 s on 4 vCPUs (AMD EPYC).", "Together these used 69 vCPU-minutes."]}}